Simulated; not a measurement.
{"formula": "Na2LiAsS4", "space_group": "I-42m", "property": "effective masses", "method": {"name": "r²SCAN without spin–orbit coupling or phonons, as the bare bands' conductivity masses, averaged over each edge's carriers at 300 K", "program": "The DFT code and BoltzTraP2 26.3.1", "known_error": "In our tests against HSE06 with spin–orbit coupling, r²SCAN's mean masses were 8% off for the electrons of 12 semiconductors and 13% off for the holes of nine, which were mostly too light."}, "notes": ["A carrier's mass is the harmonic mean over directions.", "The distance to the next band is the least at one k-point, among the states within 0.1 eV of the edge.", "Spin–orbit coupling splits a degenerate valence top, and can make the holes' density-of-states mass lighter.", "Coordinates of k are in the reciprocal axes of the conventional cell.", "The remaining notes are on the crystal's structure and ground state.", "The gap in r²SCAN is typically 20 to 30% too narrow, by our tests."], "structure": {"cell": {"a": 7.165, "c": 6.398}, "sites": [["Na", "4c", 0, 0.5, 0], ["Li", "2a", 0, 0, 0], ["As", "2b", 0, 0, 0.5], ["S", "8i", 0.1711, 0.1711, 0.2941]], "relaxed_in": "r²SCAN", "starting_structure": "a calculated one, made by putting other elements into a structure from the Materials Project or the Crystallography Open Database and relaxing it with the learned potential PET-OMat"}, "values": {"electron_mass_mₑ": 0.68, "electron_masses_by_direction_mₑ": {"in the ab plane": 0.62, "along c": 0.84}, "electron_density_of_states_mass_mₑ": 0.66, "effective_density_of_conduction_states_at_300_K_per_cm3": 1.4e+19, "conduction_bottom_at": "zone-boundary point k = (1, 0, 0)", "distance_to_the_next_conduction_band_eV": 2.33, "hole_mass_mₑ": 1.5, "hole_masses_by_direction_mₑ": {"in the ab plane": 1.3, "along c": 2.2}, "hole_density_of_states_mass_mₑ": 2.6, "effective_density_of_valence_states_at_300_K_per_cm3": 1e+20, "valence_top_at": "zone-boundary point k = (1, 0, 0)", "distance_to_the_next_valence_band_eV": 0.0}, "ground_state": {"method": "r²SCAN", "program": "dft", "energy_above_hull_meV_per_atom": 23, "magnetic_order": "none"}, "notes_on_the_results": {"notes": ["Two bands meet at the valence top, to within 5 meV.", "The remaining notes are on the crystal's structure and ground state.", "The crystal's relaxation began in space group P-42_1c with 16 atoms in the primitive cell, and ended within 0.03 Å of the higher symmetry of space group I-42m."]}, "run_times": {"this_property": ["r²SCAN single point with band energies, 3 runs (8 atoms, 4×4×4 k-mesh): from 12 s (bands at 40 k-points) to 14 s (bands at 94 k-points) on 4 vCPUs (Intel Xeon), summing to 38 s.", "r²SCAN single point with band energies, 2 runs (8 atoms, 4×4×4 k-mesh, bands at 320 k-points): 5 to 8 s each on 16 vCPUs.", "BoltzTraP2, band interpolation and Boltzmann transport (8 atoms, 4 bands, 250 irreducible k-points): 7 s on 4 vCPUs (Intel Xeon).", "Together these used 6.5 vCPU-minutes."]}}